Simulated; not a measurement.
{"formula": "PdPuOTe2", "space_group": "P4/nmm", "property": "orbital make-up of the electronic states", "method": {"name": "r²SCAN, with Löwdin's projections of the states", "program": "our DFT code", "known_error": "In our tests on 61 crystals, our DFT code and VASP agreed within 0.05 eV on a centre and 1 point on a share nine times in ten, but another choice of orbitals often changes a share by 10 to 60% of itself, and typically moves a centre by 0.1 eV, or by 0.3 for an early metal's d and 0.7 for a metal's p."}, "notes": ["Our DFT code projects the states on free atoms' orbitals, made orthogonal by Löwdin's method, and our own script averages over energy, so counts and shares are approximate.", "A shell's centre is the mean energy of the middle 80% of its filled states, over all its element's atoms, and its marks are the means around their 10% and 90% points. Its count includes its share of the bonds, so a formally empty shell has one too.", "What a shell has below the lowest energy that is counted, as in the 2s bands of N, O and F, is left out, so its count can be short.", "Energies are from the Fermi level, and states are counted down to −12 eV, or −17 for Te 5s. A shell may have gaps between its marks, so its centre is a mean and needn't be a level. Weight in a distant band can pull a mark far out, and the centre too.", "In reality the 5f states of Pu are much changed by spin–orbit coupling and by correlation, which are left out, so their figures are only a rough guide.", "Densities of states are of both spins, and are converged to about 5%, except beside narrow peaks and in dips. Those at the Fermi level are averaged over about 0.1 eV, so beside a steep edge they take in its tail.", "The rest of the states lies in shells that aren't named, such as most elements' outer s, or in no orbital, as between the atoms. Most metals' empty p shells aren't projected on, so their neighbours' counts and shares take in part of that weight.", "The d shell of Pu is wide enough to take in part of the neighbours' states, so its weight in the filled states and at the Fermi level can be too high.", "These states are calculated without spin–orbit coupling, which would split Te 5p.", "The remaining notes are on the crystal's structure and ground state.", "A partly filled 5f shell has several states in r²SCAN, and a calculation can end in one that is up to 0.1 eV per atom above the lowest, with another gap and another ranking of the magnetic orders. In our tests, r²SCAN's volumes for metals with moments on plutonium ran from 6% too small to 10% too large.", "The ground state's moments on plutonium are the spins alone, without the orbital moments that spin–orbit coupling brings. The real moments on plutonium, and their order, may be quite different, and in many such metals they vanish.", "DFT can miss strong correlation in the 5f bands of plutonium, so the real states at the Fermi level may be quite different.", "r²SCAN can give a metal moments that are too large, or that the real one lacks, and can choose the wrong order."], "caution": "The crystal's structure or ground state is in some doubt; see the notes after the results.", "structure": {"origin_choice": 2, "cell": {"a": 3.961, "c": 14.153}, "sites": [["Pd", "2c", 0.25, 0.25, 0.3972], ["Pu", "2c", 0.25, 0.25, 0.9131], ["O", "2a", 0.75, 0.25, 0], ["Te", "2c", 0.25, 0.25, 0.2076], ["Te", "2c", 0.25, 0.25, 0.5839]], "relaxed_in": "r²SCAN", "starting_structure": "a calculated one from the Alexandria database"}, "values": {"filled_shells": {"Pd 4d": {"electrons_per_atom": 9.2, "centre_eV": -3.2, "lower_mark_eV": -4.9, "upper_mark_eV": -1.6}, "Pu 6d": {"electrons_per_atom": 1.7, "centre_eV": -4.64, "lower_mark_eV": -9.7, "upper_mark_eV": -1.3}, "Pu 5f": {"electrons_per_atom": 5.1, "centre_eV": -1.5, "lower_mark_eV": -3.3, "upper_mark_eV": -0.4}, "O 2p": {"electrons_per_atom": 4.7, "centre_eV": -4.88, "lower_mark_eV": -5.8, "upper_mark_eV": -3.1}, "Te 5s": {"electrons_per_atom": 1.7, "centre_eV": -11.34, "lower_mark_eV": -12.3, "upper_mark_eV": -7.5}, "Te 5p": {"electrons_per_atom": 4.2, "centre_eV": -2.89, "lower_mark_eV": -5.4, "upper_mark_eV": -0.8}}, "states_at_the_fermi_level_per_eV_per_atom": 0.94, "mean_states_per_eV_per_atom_in_ranges_from_the_fermi_level": {"−1.5 to 0 eV": 0.8, "−0.3 to 0 eV": 0.57, "0 to 0.3 eV": 0.82, "0 to 1.5 eV": 0.61}, "shares_at_the_fermi_level_percent": {"Pu 5f": 68, "Te 5p": 19, "Pd 4d": 7, "Pu 6d": 2, "O 2p": 1, "Te 5s": 1, "the rest": 2}, "states_at_the_fermi_level_per_eV_per_atom_of_its_element": {"Pd 4d": 0.32, "Pu 6d": 0.11, "Pu 5f": 3.16, "O 2p": 0.067, "Te 5s": 0.025, "Te 5p": 0.44}}, "ground_state": {"method": "r²SCAN", "program": "our DFT code", "energy_above_hull_meV_per_atom": 3, "magnetic_order": "ferromagnetic", "kind_of_order_is_decided_in_this_method": false}, "notes_on_the_results": {"notes": ["Within 1.5 eV of the Fermi level the density of states, per eV and atom and averaged over about 0.1 eV, is highest (1.62) at the lower end of that range. Within 1.5 eV of the Fermi level it is lowest (0.32) at −0.30 eV.", "The remaining notes are on the crystal's structure and ground state.", "The magnetic order is undecided, since an order that lay near or below parallel spins in rougher runs has no final run on this structure.", "A distortion to a lower symmetry shifts atoms by up to 0.05 Å, which is averaged out in the structure that is given."]}, "run_times": {"this_property": ["Our DFT code, r²SCAN single point with density of states (20 atoms, 135 k-points, 765-point k-mesh for the density of states, spin-polarised): 10 min on 16 vCPUs (Intel Xeon)."]}}